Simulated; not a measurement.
{"formula": "NbNi4Ga", "space_group": "C2/m", "property": "electric field gradients and quadrupole couplings", "method": {"name": "r²SCAN", "program": "our DFT code", "known_error": "In our tests on 74 crystals, 83 quadrupole couplings of various elements lay typically 10% from the measured ones, and within 25% four times in five, though small ones can be far off."}, "notes": ["The gradients are for atoms at rest. Vzz is the tensor's principal value of largest size. A coupling is the size of eQVzz/h, for the isotope's tabulated quadrupole moment Q (Stone, IAEA, INDC(NDS)-0833, 2021). A site's number counts its element's sites in the structure's order."], "caution": "Some of these results are doubtful; see the notes after them.", "structure": {"cell": {"a": 8.273, "b": 3.45, "c": 5.411, "beta": 108.96}, "sites": [["Nb", "2a", 0, 0, 0], ["Ni", "4i", 0.3313, 0, 0.1648], ["Ni", "4i", 0.3355, 0, 0.6615], ["Ga", "2c", 0, 0, 0.5]], "relaxed_in": "r²SCAN", "starting_structure": "a calculated one from the Alexandria database"}, "values": {"sites": {"Nb": {"Vzz_1e21_V_per_m2": -5.04, "asymmetry": 0.86, "isotope": "93Nb", "quadrupole_coupling_size_MHz": 39.0, "highest_NQR_line_MHz": 6.09}, "Ni1": {"Vzz_1e21_V_per_m2": 2.06, "asymmetry": 0.53, "isotope": "61Ni", "quadrupole_coupling_size_MHz": 8.06, "highest_NQR_line_MHz": 4.22}, "Ni2": {"Vzz_1e21_V_per_m2": -1.79, "asymmetry": 0.15, "isotope": "61Ni", "quadrupole_coupling_size_MHz": 7.01, "highest_NQR_line_MHz": 3.52}, "Ga": {"Vzz_1e21_V_per_m2": -4.24, "asymmetry": 0.28, "Vzz_axis": "at 50° to its shortest bond (to Ni)", "isotope": "69Ga", "quadrupole_coupling_size_MHz": 17.5, "highest_NQR_line_MHz": 8.89}}}, "ground_state": {"method": "r²SCAN", "program": "our DFT code", "energy_above_hull_meV_per_atom": 90, "magnetic_order": "none"}, "notes_on_the_results": {"notes": ["By Löwdin's projections, Ga's p orbital along the axis of Vzz holds 0.97 electrons, and the two across it 0.89 each on average. These counts move charge from anions to cations, so they compare only between sites with like neighbours, and to about 0.03 electron. In our tests an imbalance of under 0.2 electron followed the gradient poorly.", "The gradient at Ni1 and Ni2 is less sure than the known error says. In our repeats of gradients over 0.3 × 10²¹ V/m² that passed our other checks, our DFT code's and VASP's sizes differed by over a quarter at 17 of 48 sites of Ni and 12 of 44 of Ir, against 4% of all others.", "At Nb, Ni1 and Ni2, a coarser mesh of k-points may change the gradient by up to a quarter, or by 0.04 × 10²¹ V/m² where it is small.", "Where the asymmetry is near 1, Vzz's sign and axis say little."]}, "run_times": {"this_property": ["Our DFT code, r²SCAN single point with electric field gradients, 2 runs (6 atoms): 33 s (2,800 k-points) and 48 s (5,408 k-points) on 16 vCPUs (Intel Xeon).", "Our DFT code, r²SCAN single point (6 atoms, 1,280 k-points): 49 s on 4 vCPUs (AMD EPYC).", "Together these used 25 vCPU-minutes."]}}